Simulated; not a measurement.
{"fragment": "SiH3Cl", "formula": "SiH3Cl", "face": "Cu(111)", "about": "Part of a network of reactions for the thermal atomic layer deposition of Cu on itself. The slab was cut from the crystal at rev-vdW-DF2's lattice (a = 3.608 Å), and is 6.2 Å thick, with its lowest 50% of atoms held. In rev-vdW-DF2's tests of this slab with Cl, CO and an adatom, a finer k-mesh than the energies' moved an energy of adsorption by up to 0.02 eV (1.4%), a wider cell (where the site was the same) by 0.03 eV (2.2%), and more held layers by 0.04 eV (3.0%), where the percentages are of those energies' mean size.", "method": "Plane-wave PAW DFT. rev-vdW-DF2 made the structures and vibrations, from starts that learned potentials proposed, and r²SCAN+rVV10, optB88-vdW and RPBE are single points on those structures. optB88-vdW is close kin to rev-vdW-DF2, so their agreement shows little, and RPBE has no dispersion, so it binds large fragments too weakly. A star marks what is adsorbed. Each fragment is alone in its cell on a clean face, where a film that grows is crowded and rough. Energies are electronic, with no zero-point energy unless they say so. The slab is Cu64, with its lowest 32 atoms held, in a cell of 0.90 nm² by 25 Å, with a dipole correction. Its k-mesh is 2×2 shifted for structures and 4×4 shifted for energies, which are extrapolated from a Gaussian smearing of 0.2 eV. Each energy had a search for lower electronic states. rev-vdW-DF2's also tested for a magnet, and the other methods have spin only where it found one. Free molecules and solids were relaxed in rev-vdW-DF2 too, in cells and meshes of their own, and each method has one cutoff for them and the slab. Atoms count as bonded within 1.22 times the sum of their covalent radii plus 0.1 Å, and hollows of different stacking aren't told apart. Wavenumbers are with the slab held still, so by the reduced mass the stretch of a bond to one of its atoms is too low, by up to about half where that atom is much the lighter.", "search": "The learned potential PET-MAD relaxed 40 starts, which were made by bringing the free molecule down onto the face, and as that could put its centre on the slab, 24 more that were docked. It then tried 16 changes to the lowest. Another learned potential relaxed 96 more starts. DFT relaxed 5 of the proposed structures.", "known_errors": ["Against 9 binding energies of H, O and small molecules on Ru, Rh and Ir, derived from measurements, the mean absolute error was 0.33 eV (29% of the mean size) in rev-vdW-DF2, 0.49 (43%) in r²SCAN+rVV10, 0.33 (29%) in optB88-vdW and 0.29 (25%) in RPBE. In rev-vdW-DF2, all of them were too strong. RPBE's error is mostly that of NH₃ and two alkanes, which it binds too weakly or not at all. In rev-vdW-DF2, 7 differences between them of over 0.2 eV (0.61 on average) were 25% off, and 100% had the right sign. So rev-vdW-DF2 missed our pass mark (0.2 eV and 25%, with differences under 50% off and 85% right in sign). Trends between faces are barely tested. No measured case had a halogen, a precursor or a large ligand, or was on Mo or a compound.", "A random 75 early fragments were searched again, about three times as hard and from another seed. In rev-vdW-DF2 that found a state over 0.1 eV lower (3% of a mean formation energy) in 6 of them, by at most 0.8 eV. The larger ones among them had had about 50 to 65 starts on PET-MAD, where later ones have 112."], "first_starts_that_became_something_else_on_PET-MAD": {"SiH2Cl* + H*": 1}, "adsorption_energy_eV": {"reaction": "SiH3Cl(g) → SiH3Cl*", "rev-vdW-DF2": -0.39, "r²SCAN+rVV10": -0.8, "optB88-vdW": -0.27, "RPBE": 0.43, "range": "1.23 eV, 260% of their mean size (0.53 eV without RPBE)", "signs": "differ, but only by RPBE's"}, "formation_energy_eV": {"reaction": "SiH4(g) + HCl(g) → SiH3Cl* + H2(g)", "rev-vdW-DF2": -1.14, "r²SCAN+rVV10": -1.59, "optB88-vdW": -1.06, "RPBE": -0.25, "range": "1.34 eV, 133% of their mean size (0.53 eV without RPBE)", "signs": "agree"}, "desorption": {"about": "Whole, by detailed balance with an ideal gas, assuming that every collision sticks with no barrier, on 15 sites a nm². It may react sooner. The adsorbate's atoms vibrate harmonically on a rigid slab, with imaginary modes and those under 50 cm⁻¹ raised to that, which understates the entropy of what is loosely bound.", "°C": [200, 300, 400], "rev-vdW-DF2_zero_point_change_on_adsorbing_eV": -0.04, "free_energy_of_adsorption_at_10_Pa_eV": {"rev-vdW-DF2": [0.75, 1.0, 1.23], "r²SCAN+rVV10": [0.34, 0.58, 0.82]}, "log10_rate_constant_per_s": {"rev-vdW-DF2": [12.0, 12.7, 13.1], "r²SCAN+rVV10": [7.6, 9.1, 10.1], "range": [4.4, 3.6, 3.0]}, "unbound_at_this_structure_or_too_weakly_bound_for_a_rate_in": ["optB88-vdW", "RPBE"]}, "in_rev-vdW-DF2": {"bonded": "Si to 2 Cu; H to 1 Cu (×2)", "bonds_to_the_slab_Å": {"Si1–Cu(s)": [2.35, 2.35], "H2–Cu(s)": [1.63], "H3–Cu(s)": [1.63]}, "own_bonds_Å": {"Si1–H2": 1.68, "Si1–H3": 1.68, "Si1–H4": 1.49, "Si1–Cl5": 2.11}, "bader_charge_e": -0.14, "bader_charges_e": {"Si1": 2.14, "H2": -0.47, "H3": -0.47, "H4": -0.62, "Cl5": -0.73}, "work_function_eV": {"clean": 5.02, "with_it": 4.92}, "d_band_centre_of_the_bonded_atoms_when_clean_eV": -2.44, "largest_move_of_a_slab_atom_Å": 0.07, "wavenumbers_cm-1": "39 58 89 165 221 436 451 518 687 690 1050 1071 1360 1406 2156", "poses_and_their_eV_above_it_on_the_structures_mesh": [["Si to 2 Cu; H to 1 Cu (×2)", 0.0], ["Si to 3 Cu; H to 1 Cu (×3)", 0.13], ["no bond to the slab", 0.17]], "structure_Å": "Si1 0.00 0.00 2.01; H2 -0.85 -1.41 1.66; H3 0.80 1.44 1.66; H4 -0.89 0.51 3.09; Cl5 1.64 -0.95 2.94; Cu(s) 0.59 1.17 0.06; Cu(s) -0.72 -1.10 0.06"}, "run_times": ["a search for a fragment's poses with the learned potential PET-MAD (69 atoms): 298 s on 16 vCPUs (Intel Xeon).", "relaxations with a learned potential, and not DFT (69 atoms): 12 s on one shared H100.", "rev-vdW-DF2 relaxation of a slab, 6 runs (64 to 69 atoms): 33 to 139 s each on 16 vCPUs (AMD EPYC).", "rev-vdW-DF2 single point on a slab, with a search for lower electronic states, 3 runs (64 to 69 atoms): 22 to 422 s each on 16 vCPUs (AMD EPYC, Intel Xeon).", "r²SCAN+rVV10 single point on a slab, with a search for lower electronic states, 2 runs (64 to 69 atoms): 210 to 342 s each on 16 vCPUs (AMD EPYC, Intel Xeon).", "optB88-vdW single point on a slab, with a search for lower electronic states, 2 runs (64 to 69 atoms): 73 to 105 s each on 16 vCPUs (AMD EPYC, Intel Xeon).", "RPBE single point on a slab, with a search for lower electronic states, 2 runs (64 to 69 atoms): 49 to 50 s each on 16 vCPUs (AMD EPYC).", "rev-vdW-DF2 force constants of an adsorbate by finite differences in the DFT code (69 atoms): 576 s on 16 vCPUs (Intel Xeon)."]}